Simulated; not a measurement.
{"formula": "Tl3Ac3US8", "space_group": "R-3m", "property": "magnetic ground state among collinear orders", "method": {"name": "r²SCAN+rVV10", "program": "dft", "known_error": "On compounds of Ce, Yb and the actinides in our tests, it told rightly whether a magnet has a net moment or is an antiferromagnet in 29 of 41, and gave moments to 30 of 43 that have no magnetic order."}, "notes": ["The moments are spins alone, and a site's is that within a sphere whose radius is about 0.4 of its atom's shortest bond.", "A label such as S2 counts that element's sites, in the structure's order.", "The values with spin–orbit coupling rest on a further run, with no atom moved and the spins started along c. All the others leave it out. A small change in an actinide's spin doesn't show that the coupling matters little.", "A partly filled 5f shell has several states in r²SCAN, and a calculation can end in one that is up to 0.1 eV per atom above the lowest, with another gap and another ranking of the magnetic orders.", "The moments on uranium are the spins alone, without the orbital moment, which opposes the spin and is usually as large or larger. The real moments on uranium, and their order, may be quite different, or they may vanish.", "The fillings of the 5f orbitals in these states weren't compared, so some of the difference between them may not be a coupling of the spins.", "r²SCAN puts the filled 5f levels of uranium too high and the empty ones too low, so the real gap may be much wider than r²SCAN's."], "caution": "Some of these results are doubtful; see the notes after them.", "values": {"magnetic_order": "ferromagnetic", "kind_of_order_is_decided_in_this_method": true, "net_moment_μB_per_formula_unit": 2.0, "magnetisation_T": 0.049, "site_moments_μB": {"U": 1.9, "S2": -0.02}, "with_spin_orbit": {"sizes_of_spin_moments_μB": {"U": 1.76}, "net_spin_moment_μB_per_formula_unit": 1.88}, "without_it_on_the_same_k_points": {"sizes_of_spin_moments_μB": {"U": 1.9}, "net_spin_moment_μB_per_formula_unit": 2.0}, "list_of_orders_from_another_structure_or_filling": [{"order": "parallel spins", "energy_meV_per_magnetic_atom": 0}, {"order": "spins opposed in all of the U–U pairs at 8.68 Å and none at 8.87 Å", "energy_meV_per_magnetic_atom": 56}, {"order": "spins opposed in all of the U–U pairs at 8.68 Å and all at 8.87 Å", "energy_meV_per_magnetic_atom": 56}, {"order": "spins opposed in half of the U–U pairs at 8.68 Å and none at 8.87 Å", "energy_meV_per_magnetic_atom": 56}]}, "structure": {"cell": {"a": 8.686, "c": 21.983}, "sites": [["Tl", "9d", 0.5, 0, 0.5], ["Ac", "9e", 0.5, 0, 0], ["U", "3a", 0, 0, 0], ["S", "6c", 0, 0, 0.2616], ["S", "18h", 0.1537, 0.8463, 0.0669]], "relaxed_in": "r²SCAN+rVV10", "starting_structure": "a calculated one from the Alexandria database"}, "ground_state": {"method": "r²SCAN+rVV10", "program": "dft", "energy_above_hull_meV_per_atom": 99}, "notes_on_the_results": {"notes": ["By their coarse meshes of k-points, the list's energies can be several meV off.", "The runs in the list of orders had another structure, spin state or filling of the orbitals than the ground state, so their energies don't measure the coupling of its spins.", "This is the lowest state found from 12 collinear starts. The list's distances and energies, per U, are from rougher runs with fewer k-points, on one structure close to the final one. With the two compared states relaxed and with the full k-points, the best other state lies 52 meV per U higher. The list leaves out further states, from +56 up.", "Parallel spins gain 142 meV per U on leaving the crystal's symmetry, under which the electrons share a degenerate level's orbitals equally. That comes from filling some of those orbitals rather than others, together with the distortion, and mostly from the filling if the atoms hardly move.", "Spin–orbit coupling, which the search of orders leaves out, splits an f shell's levels by itself, so the real crystal may gain nothing by distorting.", "A distortion to a lower symmetry strains the crystal by up to 0.2% and shifts atoms by up to 0.01 Å, which is averaged out in the structure that is given. Before that averaging, U has 6 S (2 at 2.72 and 4 at 2.75 Å)."]}}